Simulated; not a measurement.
{"formula": "CaPd6Sb4", "space_group": "P-6m2", "property": "Bader charges", "method": {"name": "r²SCAN, with Bader's analysis of the density", "program": "our DFT code", "known_error": "In our tests on over 100 crystals, our DFT code's and VASP's mean charges of an element differed by 0.01 e in the median, and by about 0.3 e at most, in perchlorates, where our DFT code's match a calculation with all the electrons."}, "notes": ["Sites are numbered by element in the order of the structure's list, and are given only where an element's atoms differ by 0.05 e or more.", "A Bader charge is not an oxidation state: in a salt it's usually smaller, and in an alloy it also counts how the atoms share the space.", "Our own script averages the atoms' charges, and gives any maximum of the density on a bond between two like atoms of a non-metal or metalloid to those atoms.", "Electrons between the atoms, as in an electride, count as an atom's unless the density has a maximum there.", "The values leave out spin–orbit coupling."], "values": {"mean_charges_e": {"Ca": 1.41, "Pd": -0.37, "Sb": 0.19}, "charges_of_unlike_sites_e": {"Pd1": -0.27, "Pd2": -0.46, "Sb1": 0.42, "Sb2": 0.12}, "mean_basin_volumes_Å3": {"Ca": 14.4, "Pd": 19.0, "Sb": 21.8}}, "structure": {"cell": {"a": 7.715, "c": 4.175}, "sites": [["Ca", "1a", 0, 0, 0], ["Pd", "3j", 0.5396, 0.4604, 0], ["Pd", "3k", 0.2032, 0.7968, 0.5], ["Sb", "1c", "1/3", "2/3", 0], ["Sb", "3k", 0.8131, 0.1869, 0.5]], "relaxed_in": "r²SCAN", "starting_structure": "a calculated one from the Alexandria database"}, "ground_state": {"method": "r²SCAN", "program": "our DFT code", "energy_above_hull_meV_per_atom": 36, "magnetic_order": "none"}, "run_times": {"this_property": ["Our DFT code, r²SCAN single point with Bader charges (11 atoms, 588 k-points): 50 s on 4 vCPUs (AMD EPYC)."]}}